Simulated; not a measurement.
{"series": "infrared bands: on Ge(100)-(2×1), with one H on each dimer atom: HfL₄ binds at Ge–H and loses L as HL", "what_changes": "the ligand L", "about": "These values are gathered from the members' own records, and the series may have further members that aren't given here. A pair of members is compared in the methods that have both. The methods disagree on it if two put it in opposite orders, each by more than any stated margin, and it's otherwise too close to tell if one is within that margin. Signs are counted likewise. A percentage is null where the mean size is within the margin. Agreement between methods doesn't show that they're right.", "quantities": [{"quantity": "the harmonic wavenumber of the mean C–H stretch of CH₃ on N, after the step, in cm⁻¹", "methods_and_checks": ["Plane-wave PAW DFT on slabs in VASP 6.6.1, with each method's force constants at its own minimum, for the atoms around the named group alone. In the quantity's name, M stands for an added group's central atom, A for one of the face's own atoms other than C, N, O or a chalcogen, and Hal for a halogen. A mean is over r²SCAN+rVV10's modes of that motion, by our code's assignment, whatever their phase or intensity, so neither it nor a highest mode need be where a member's band peaks. The other methods' modes are matched to those. Anharmonicity, which these values lack, lowers a stretch of H by about 4%, or more if it's hydrogen-bonded. Against 31 measured bands of groups on semiconductors, r²SCAN+rVV10's wavenumbers (with anharmonicity for stretches of H, and otherwise harmonic) are a median 0.6% off, or 12 cm⁻¹, with 12 too high. 30 are within 6%, and the worst is 7% off. Of 23 differences of 20 cm⁻¹ or more between like bands, 23 have the right sign, and their median error is 30%. That passed our marks, which were a median of 2.5%, nine in ten within 6%, four signs in five, and differences to 50%."], "members": [{"member": "NEtMe", "r²SCAN+rVV10": 2969.0, "rev-vdW-DF2": 2889.0, "PBEsol": 2891.0}, {"member": "NMe₂", "r²SCAN+rVV10": 2989.0, "rev-vdW-DF2": 2910.0, "PBEsol": 2916.0}], "agreement": {"margin": 10.0, "all methods": {"on_each_member's_sign": {"agree": 2, "disagree": 0}, "on_each_pair's_order": {"agree": 1, "disagree": 0}}, "rev-vdW-DF2 against r²SCAN+rVV10": {"on_each_member's_sign": {"agree": 2, "disagree": 0}, "on_each_pair's_order": {"agree": 1, "disagree": 0}, "mean_difference": -79.5, "mean_absolute_difference_as_percent_of_the_mean_size": 2.7, "mean_absolute_difference_in_changes_between_members_as_percent_of_their_mean_size": 5.0}, "PBEsol against r²SCAN+rVV10": {"on_each_member's_sign": {"agree": 2, "disagree": 0}, "on_each_pair's_order": {"agree": 1, "disagree": 0}, "mean_difference": -75.5, "mean_absolute_difference_as_percent_of_the_mean_size": 2.5, "mean_absolute_difference_in_changes_between_members_as_percent_of_their_mean_size": 25.0}}}, {"quantity": "the harmonic wavenumber of the mean umbrella of CH₃ on N, after the step, in cm⁻¹", "methods_and_checks": ["Plane-wave PAW DFT on slabs in VASP 6.6.1, with each method's force constants at its own minimum, for the atoms around the named group alone. In the quantity's name, M stands for an added group's central atom, A for one of the face's own atoms other than C, N, O or a chalcogen, and Hal for a halogen. A mean is over r²SCAN+rVV10's modes of that motion, by our code's assignment, whatever their phase or intensity, so neither it nor a highest mode need be where a member's band peaks. The other methods' modes are matched to those. Anharmonicity, which these values lack, lowers a stretch of H by about 4%, or more if it's hydrogen-bonded. Against 31 measured bands of groups on semiconductors, r²SCAN+rVV10's wavenumbers (with anharmonicity for stretches of H, and otherwise harmonic) are a median 0.6% off, or 12 cm⁻¹, with 12 too high. 30 are within 6%, and the worst is 7% off. Of 23 differences of 20 cm⁻¹ or more between like bands, 23 have the right sign, and their median error is 30%. That passed our marks, which were a median of 2.5%, nine in ten within 6%, four signs in five, and differences to 50%."], "members": [{"member": "NEtMe", "r²SCAN+rVV10": 1444.0, "rev-vdW-DF2": 1403.0, "PBEsol": 1378.0}, {"member": "NMe₂", "r²SCAN+rVV10": 1439.0, "rev-vdW-DF2": 1401.0, "PBEsol": 1378.0}], "agreement": {"margin": 10.0, "all methods": {"on_each_member's_sign": {"agree": 2, "disagree": 0}, "on_each_pair's_order": {"agree": 0, "disagree": 0, "too_close_to_tell": 1}}, "rev-vdW-DF2 against r²SCAN+rVV10": {"on_each_member's_sign": {"agree": 2, "disagree": 0}, "on_each_pair's_order": {"agree": 0, "disagree": 0, "too_close_to_tell": 1}, "mean_difference": -39.5, "mean_absolute_difference_as_percent_of_the_mean_size": 2.7, "mean_absolute_difference_in_changes_between_members_as_percent_of_their_mean_size": null}, "PBEsol against r²SCAN+rVV10": {"on_each_member's_sign": {"agree": 2, "disagree": 0}, "on_each_pair's_order": {"agree": 0, "disagree": 0, "too_close_to_tell": 1}, "mean_difference": -63.5, "mean_absolute_difference_as_percent_of_the_mean_size": 4.4, "mean_absolute_difference_in_changes_between_members_as_percent_of_their_mean_size": null}}}]}